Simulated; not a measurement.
{"formula": "Ni3AsP", "space_group": "P2_1/c", "property": "band gap", "method": {"name": "HSE06, without phonons or spin–orbit coupling", "program": "dft", "known_error": "In our tests HSE06 closed several narrow gaps, of up to 0.3 eV, and an optical one of 0.75 eV. A zero can also be false where the real crystal has a lower symmetry."}, "structure": {"cell": {"a": 6.36, "b": 5.543, "c": 7.225, "beta": 97.05}, "sites": [["Ni", "4e", 0.0938, 0.1388, 0.1127], ["Ni", "4e", 0.1977, 0.5366, 0.941], ["Ni", "4e", 0.277, 0.0435, 0.8161], ["As", "4e", 0.4553, 0.2443, 0.593], ["P", "4e", 0.0752, 0.7439, 0.6622]], "relaxed_in": "r²SCAN", "starting_structure": "a calculated one from the Alexandria database"}, "values": {"band_gap_eV": 0.0}, "ground_state": {"method": "r²SCAN", "program": "dft", "energy_above_hull_meV_per_atom": 75, "band_gap_eV": 0.0, "magnetic_order": "none"}, "run_times": {"this_property": ["HSE06 single point with band energies (20 atoms, 75 k-points, bands at 17 k-points): 2.7 min on 16 vCPUs (Intel Xeon)."]}}